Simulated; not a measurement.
{"formula": "Y4CoAu3", "space_group": "P4/mmm", "property": "orbital make-up of the electronic states", "method": {"name": "r²SCAN, with Löwdin's projections of the states", "program": "our DFT code", "known_error": "In our tests on 61 crystals, our DFT code and VASP agreed within 0.05 eV on a centre and 1 point on a share nine times in ten, but another choice of orbitals often changes a share by 10 to 60% of itself, and typically moves a centre by 0.1 eV, or by 0.3 for an early metal's d and 0.7 for a metal's p."}, "notes": ["Our DFT code projects the states on free atoms' orbitals, made orthogonal by Löwdin's method, and our own script averages over energy, so counts and shares are approximate.", "A shell's centre is the mean energy of the middle 80% of its filled states, over all its element's atoms, and its marks are the means around their 10% and 90% points. Its count includes its share of the bonds, so a formally empty shell has one too.", "Energies are from the Fermi level, and states are counted down to −12 eV, or −17 for Y 4d. A shell may have gaps between its marks, so its centre is a mean and needn't be a level. Weight in a distant band can pull a mark far out, and the centre too.", "Densities of states are of both spins, and are converged to about 5%, except beside narrow peaks and in dips. Those at the Fermi level are averaged over about 0.1 eV, so beside a steep edge they take in its tail.", "The rest of the states lies in shells that aren't named, such as most elements' outer s, or in no orbital, as between the atoms. Most metals' empty p shells aren't projected on, so their neighbours' counts and shares take in part of that weight.", "The d shell of Y is wide enough to take in part of the neighbours' states, so its weight in the filled states and at the Fermi level can be too high.", "These states are calculated without spin–orbit coupling, which would split Au 5d.", "The remaining notes are on the crystal's structure and ground state.", "r²SCAN puts the magnetic metals Cr, Fe and Co too low in energy beside many of their compounds, so one that has been made can seem unstable, most of all where that element is among its competing phases.", "r²SCAN can give a metal moments that are too large, or that the real one lacks, and can choose the wrong order."], "structure": {"cell": {"a": 3.541, "c": 14.195}, "sites": [["Y", "2g", 0, 0, 0.1163], ["Y", "2g", 0, 0, 0.372], ["Co", "1c", 0.5, 0.5, 0], ["Au", "1d", 0.5, 0.5, 0.5], ["Au", "2h", 0.5, 0.5, 0.2434]], "relaxed_in": "r²SCAN", "starting_structure": "a calculated one from the Alexandria database"}, "values": {"filled_shells": {"Y 4d": {"electrons_per_atom": 2.2, "centre_eV": -2.33, "lower_mark_eV": -5.5, "upper_mark_eV": -0.3}, "Co 3d": {"electrons_per_atom": 7.8, "centre_eV": -1.92, "lower_mark_eV": -3.0, "upper_mark_eV": -1.0}, "Au 5d": {"electrons_per_atom": 9.6, "centre_eV": -5.08, "lower_mark_eV": -5.7, "upper_mark_eV": -4.2}}, "states_at_the_fermi_level_per_eV_per_atom": 0.55, "mean_states_per_eV_per_atom_in_ranges_from_the_fermi_level": {"−1.5 to 0 eV": 0.77, "−0.3 to 0 eV": 0.6, "0 to 0.3 eV": 0.56, "0 to 1.5 eV": 0.73}, "shares_at_the_fermi_level_percent": {"Y 4d": 56, "Co 3d": 7, "Au 5d": 5, "the rest": 32}, "states_at_the_fermi_level_per_eV_per_atom_of_its_element": {"Y 4d": 0.61, "Co 3d": 0.29, "Au 5d": 0.078}}, "ground_state": {"method": "r²SCAN", "program": "our DFT code", "energy_above_hull_meV_per_atom": 46, "magnetic_order": "ferromagnetic"}, "notes_on_the_results": {"notes": ["Within 1.5 eV of the Fermi level the density of states, per eV and atom and averaged over about 0.1 eV, is highest (1.36) at −1.10 eV. It stays above half of that from −1.43 to −0.88 eV. Within 1.5 eV of the Fermi level it is lowest (0.44) at +1.30 eV."]}, "run_times": {"this_property": ["Our DFT code, r²SCAN single point with density of states (8 atoms, 300 k-points, 1,805-point k-mesh for the density of states, spin-polarised): 38 s on 16 vCPUs (AMD EPYC)."]}}